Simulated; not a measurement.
{"film": "amorphous In–Ga–Zn oxide (In:Ga:Zn = 1:3:6)", "defect": "one added H", "series": "Added H atoms in amorphous In–Ga–Zn oxide (In:Ga:Zn = 1:3:6), from site to site", "method": "Plane-wave PAW DFT in our DFT code, at the one k-point (¼, ¼, ¼) and at the film's own fixed lattice. r²SCAN found the structures, with the middle of a smooth cutoff at 330 eV in the searches and then at 540 eV. HSE06, DD-PBE0 and HISS are single points at those structures, at 510 eV. DD-PBE0 has 1/ε∞ = 0.288 of exact exchange, by the film's calculated ε∞, and HISS is a double range-separated hybrid. An even number of electrons was relaxed without spin, and then tested for a lower magnetic state in r²SCAN, but in the hybrids only at saddles with a narrow gap. \"HSE06, relaxed\" is no single point, but has each structure converged again in HSE06. At each charge DFT relaxed starting structures about the site, and for a full shell that stayed there a learned potential proposed more. The lowest form at the site was taken, which needn't be the lowest in the cell. Where hops were searched, it then settled, step by step, into any lower minimum that it reaches with its electrons kept, either over less than 0.2 eV or, if that minimum is no hop away, by a way no higher than its lowest hop. Values are for the settled form unless they say otherwise. H was searched throughout one sphere, of radius 3.5 Å about an O, so its forms lie at different places. At +1 it's a hydroxyl. At −1 it was searched as H⁻ on metal, and separately as a hydroxyl beside two electrons that metals trap within 4.2 Å of the H, and a level takes the lower of those in each method unless it says otherwise. That second search mostly began by drawing two metals together as the O between them made way. It had no learned potential, hops or settling, so how fast its form arises is unknown, and charge 0 wasn't started from it. A formation energy has the Fermi level at the conduction edge, counts O from ½O₂ and H from ½H₂ at rest, and has Kumagai and Oba's correction for a charge's images. A level (q/q′) is the Fermi level at which those charges tie. Levels are counted from the same method's conduction edge in the perfect cell, with its atoms at rest, so a negative one is in the gap and a positive one in the band. That edge is at Γ, from a 2×2×2 mesh. Electrons that spread over more than a quarter of the atoms are the band's, and give no value. Atoms' shares and charges, lengths and harmonic wavenumbers are r²SCAN's. A free energy adds the ideal gas and three modes for each atom that comes or goes, and no other change in the film's vibrations or edges. To see whether the glass itself had relaxed, each full shell's form was undone, with any missing O put back in the best of up to 25 holes. A form one hop away wasn't, and may include such a gain. It's the end of one of the lowest few hops, and others may end lower. In, Ga and Zn count as bonded to O within 2.65, 2.35 and 2.5 Å, and to H within 2.45, 2.2 and 2.25. A bond to O is broken or made if it passes that by 0.15 Å on both sides. Coordinates are in Å from the O, the vacant site, the H or the middle of two H.", "film's_making": "The film is modelled by 8 cubic, periodic and stoichiometric cells of 154 atoms, with no surface and no hydrogen of their own. A learned potential cooled each from a melt, at 10 K/ps from 1,900 to 700 K, at no pressure. r²SCAN relaxed the cells to zero pressure, though a cube keeps a shear stress of about 1 GPa, and aged them: it put a vacancy (neutral, and +2) or a proton at each O, or a hydride beside each metal atom, relaxed, undid that and relaxed again, and kept any form that was over 0.04 eV lower with no O–O or metal–metal bond. A wider search can still find lower ones. A sputtered or ALD film isn't made so, and its structure may differ.", "known_errors": "At 34 sites r²SCAN's search was repeated with twice the effort and another seed. Of their 60 forms, 49 kept their energy within 0.05 eV. Seven came out lower, by up to 0.4 eV (about 30% of r²SCAN's gap), and four higher, by up to 0.75. Forms in five compositions were relaxed again in cells eight times as large, in r²SCAN at the lower cutoff and with no new search. Some bare vacancies then gave their electrons to the band, and fell by 0.4 to 1.5 eV (30% of r²SCAN's gap or more), so the small cell can hold forms that a film wouldn't. They were all three neutral ones whose filled level lay within 0.3 eV of the conduction edge, three of 13 from there to 0.7, and seven of nine at +1 within 0.6, but none of 13 deeper forms. With electrons kept at the defect, 39 levels moved by 0.05 eV (root mean square; 4% of that gap), and 81 formation energies by 0.06, but 20 others, in which more than five atoms move over 0.5 Å, by 0.18 (15%). At the same structures, 16 r²SCAN levels differed in VASP by 0.04 eV, and 40 formation energies by 0.07 (root mean squares; 3 and 5% of the gap). From each method's conduction edge, 29 levels lay on average 0.57 eV higher in r²SCAN than in the RPA with G₀W₀'s edge, and 0.40 higher in HSE06 (19 and 14% of G₀W₀'s gap). DD-PBE0's and HISS's differed from the RPA's by 2 and 5% of it (root mean squares), though their gaps are 17% wider. Those tests were made before the hydroxyl was searched at −1. With about twice the starts its energy stayed within 0.05 eV at 17 of 24 sites, fell at six, by up to 0.3 eV (about 25% of r²SCAN's gap), and rose at one, by 0.4. A site then also starts from the whole cell's other minima, which lowered about one in eight, by a median of 0.3 eV and up to 1.2. Others may be missed by as much. In cells eight times as large, 20 forms with two electrons trapped beside one H were relaxed again too. Five of the nine whose filled level lay over r²SCAN's conduction edge or within 0.3 eV of it gave them to the band, but none of 11 deeper ones. With their electrons kept, their levels moved by 0.05 eV (root mean square; 3% of r²SCAN's gap). With the hydroxyl, 13 r²SCAN levels differed in VASP by 0.02 eV (2% of the gap), and 11 lay on average 0.57 eV over the RPA's, HSE06's 0.36 over, DD-PBE0's 0.04 under and HISS's 0.06 over (19, 12, 1 and 2% of G₀W₀'s gap). The correction for images puts its whole charge at the H, which by a model of two point charges lowers its level by about 0.02 eV.", "lab_check": "We found no measured thermodynamic level or formation energy of this defect in an amorphous film, so those and their trends with composition are unchecked. r²SCAN and HSE06 make H a shallow donor in crystalline ZnO, In₂O₃ and β-Ga₂O₃, as H or muonium is observed to be, while DD-PBE0 and HISS put its (+1/−1) level 0.3 eV under β-Ga₂O₃'s conduction edge. In dense amorphous InGaZnO₄ each method makes the lowest H⁺ stabler than the lowest H⁻ up to the conduction edge, in all eight cells, and in HSE06 no neutral atom was stable at any of 58 sites, as measured carriers and muons imply. A hydroxyl beside two trapped electrons, which was searched after that check, is stabler than the cell's lowest H⁺ at the edge in one of them in DD-PBE0 and HISS, and in none in r²SCAN or HSE06. With no bar set, H⁻'s filled level there (at the 50 or so sites where it stood out from the valence band) was on average 27% shallower in HSE06 than a measured state that grows with H but may be OH's, and 3 to 6% deeper in HISS and DD-PBE0. Five of hydrogen's harmonic wavenumbers in crystalline ZnO and In₂O₃ were 5.3% from measured ones in r²SCAN (root mean square, with the stretches' anharmonicity taken out), which just misses our bar of 5%. HSE06's gap of amorphous InGaZnO₄ is 21% under measured ones, and DD-PBE0's and HISS's are 8 to 9% over.", "cell": {"atoms": "In7 Ga21 Zn42 O84", "side_Å": 12.53, "film's_density_g/cm³": 5.44}, "site": "cell 3, site 127, an O that was chosen at random, apart from its cell's others", "cell's_gap_eV": {"r²SCAN": 1.51, "HSE06": 2.72, "DD-PBE0": 3.8, "HISS": 3.64, "HSE06, relaxed": 2.77}, "calculated_static_permittivity_in_the_correction": 11.7, "charges": [{"charge": "+1", "starting_structures": "57, of which 12 went to another place or bonding", "hydrogen_is": "a hydroxyl", "hydrogen": [{"nearest_O_Å": 0.965, "next_O_Å": 2.64, "between_those_O_Å": 2.77, "nearest_O's_metals": "Ga at 1.89 Å (4 O), Zn at 2.06 Å (4 O)", "Bader_charge_e": 0.57}], "from_the_chosen_site_Å": 3.84, "film's_change": {"furthest_move": "Zn by 0.88 Å", "move_over_0.5_Å": "2 Zn and 2 O", "bonds_broken": "3 Zn–O", "bonds_made": "1 Zn–O"}, "atoms_within_3.5_Å_xyz": "H 0.00 0.00 0.00; O 0.28 -0.86 0.33; Ga -0.57 -1.10 2.01; Zn 0.31 -2.29 -1.16; O 1.87 -0.24 -1.85; Zn 2.69 0.24 -0.22; Zn 0.30 0.23 -2.76; O 2.18 1.55 0.97; O -0.86 -1.30 -2.41; O -0.09 0.44 2.85; Ga 1.69 0.85 2.59; O -2.37 -1.39 1.82; O -3.31 0.22 -0.36", "H's_wavenumbers_cm⁻¹": [3762, 960, 533], "formation_energy_eV": {"r²SCAN": -0.4, "HSE06": -0.12, "DD-PBE0": 0.33, "HISS": 0.24, "HSE06, relaxed": -0.1}, "of_which_the_images'_correction_in_r²SCAN_eV": 0.13}, {"charge": "0", "searched_without": "any start from the hydroxyl beside trapped electrons, which with one electron may be a form too, and the lowest", "starting_structures": "2, of which 2 gave electrons to the conduction band", "no_form": "r²SCAN found none here, and the hybrids weren't tried."}, {"charge": "−1", "searched_as": "H⁻ on metal", "starting_structures": "45, of which 13 went to another place or bonding and 6 gave electrons to the conduction band", "hydrogen_is": "H on metal", "hydrogen": [{"nearest_O_Å": 2.548, "its_metals": "Zn at 1.61 Å (3 O), Zn at 1.65 Å (3 O)", "Bader_charge_e": -0.42}], "from_the_chosen_site_Å": 2.38, "film's_change": {"furthest_move": "O by 1.78 Å", "move_over_0.5_Å": "4 O and 2 Zn", "bonds_broken": "1 In–O and 5 Zn–O", "bonds_made": "3 Zn–O"}, "atoms_within_3.5_Å_xyz": "H 0.00 0.00 0.00; Zn -0.79 -0.16 1.39; Zn 0.98 -1.16 -0.64; O 0.52 2.39 -0.72; O 2.26 0.13 -1.39; O -2.28 -0.41 -1.34; In 2.15 1.65 0.28; O -1.39 1.74 1.74; O 0.40 -0.69 2.80; O 0.07 -2.21 -1.95; O 2.21 -1.95 0.67; O -2.30 -1.48 1.36; Zn -1.15 2.88 0.16; Zn -1.86 1.21 -2.25; Ga 1.05 -2.31 2.16; Ga -1.75 -1.94 -2.16; O -0.38 0.56 -3.34; Zn 1.42 1.03 -3.02", "H's_wavenumbers_cm⁻¹": [1788, 1072, 460], "highest_filled_Kohn–Sham_level_with_over_8%_on_H,_where_near_or_over_the_valence_edge_eV": {"HSE06": -2.45, "DD-PBE0": -3.51, "HISS": -3.34, "HSE06, relaxed": -2.48}, "formation_energy_eV": {"r²SCAN": 1.35, "HSE06": 1.14, "DD-PBE0": 0.67, "HISS": 0.71, "HSE06, relaxed": 1.11}, "of_which_the_images'_correction_in_r²SCAN_eV": 0.1, "a_lower_form_one_hop_away": {"hop": "H moves among the metals", "barrier_in_r²SCAN_eV": 0.5, "formation_energy_eV": {"r²SCAN": 0.88, "HSE06": 0.71, "DD-PBE0": 0.26, "HISS": 0.34, "HSE06, relaxed": 0.68}}}, {"charge": "−1", "searched_as": "a hydroxyl beside two trapped electrons", "starting_structures": "90, of which 28 gave electrons to the conduction band, 20 went to another place or bonding and 5 trapped their charge elsewhere in the film", "hydrogen_is": "a hydroxyl", "hydrogen": [{"nearest_O_Å": 0.966, "next_O_Å": 2.34, "between_those_O_Å": 3.1, "nearest_O's_metals": "Ga at 1.93 Å (5 O), Zn at 1.93 Å (4 O)", "Bader_charge_e": 0.58}], "trapped_electrons": {"of_the_highest_filled_level": "In with 4 O has 22% (and gains 0.78 e), Zn with 3 O has 13% (and gains 0.31 e)", "closest_of_those_metals": "In–Zn at 2.60 Å, against 3.90 in the perfect film"}, "from_the_chosen_site_Å": 2.63, "film's_change": {"furthest_move": "O by 1.48 Å", "move_over_0.5_Å": "4 O and 3 Zn", "bonds_broken": "1 In–O and 5 Zn–O", "bonds_made": "2 Ga–O and 3 Zn–O"}, "atoms_within_3.5_Å_xyz": "H 0.00 0.00 0.00; O 0.51 -0.30 -0.76; O -1.56 -0.97 1.44; Zn 2.31 0.34 -0.45; Ga -0.71 -0.97 -2.10; O 0.81 1.60 1.84; O -2.22 -0.02 -1.37; Zn -2.56 0.45 0.44; Ga -1.16 -2.61 0.54; O 0.62 -2.99 0.89; O 2.90 -0.57 1.23; Zn 1.75 -1.92 1.92; O -1.48 -2.58 -1.26; Zn -0.78 -0.66 3.26; O -2.27 2.29 1.16; Zn 1.60 2.97 0.73", "H's_wavenumbers_cm⁻¹": [3721, 987, 555], "trapped_electrons'_Kohn–Sham_level_eV": {"r²SCAN": -0.3, "HSE06": -0.96, "DD-PBE0": -1.89, "HISS": -1.45, "HSE06, relaxed": -1.01}, "formation_energy_eV": {"r²SCAN": 0.97, "HSE06": 0.83, "DD-PBE0": 0.45, "HISS": 0.76, "HSE06, relaxed": 0.81}, "of_which_the_images'_correction_in_r²SCAN_eV": 0.15, "relaxed_at_+1,_in_r²SCAN_at_the_lower_cutoff": {"over_the_form_given_at_+1_eV": 0.13, "film's_furthest_atom_from_its_first_place_Å": 1.09}}], "level_(+1/−1)_from_the_conduction_edge_eV": {"r²SCAN": 0.68, "HSE06": 0.48, "DD-PBE0": 0.06, "HISS": 0.23, "HSE06, relaxed": 0.46}, "that_level_with_each_form_at_−1_eV": {"searched as H⁻ on metal": {"r²SCAN": 0.87, "HSE06": 0.63, "DD-PBE0": 0.17, "HISS": 0.23, "HSE06, relaxed": 0.61}, "searched as a hydroxyl beside two trapped electrons": {"r²SCAN": 0.68, "HSE06": 0.48, "DD-PBE0": 0.06, "HISS": 0.26, "HSE06, relaxed": 0.46}}, "that_level_with_the_lower_forms_one_hop_away_eV": {"r²SCAN": 0.64, "HSE06": 0.42, "DD-PBE0": -0.04, "HISS": 0.05, "HSE06, relaxed": 0.39}, "stable_charge_at_the_conduction_edge,_before_any_hop": {"r²SCAN": "+1", "HSE06": "+1", "DD-PBE0": "+1", "HISS": "+1", "HSE06, relaxed": "+1"}, "those_methods_agree_on_it": true, "notes": ["At charge +1, it settled outside the places or the bonding that were searched, and the values are for where it went.", "In the first form at −1, the film doesn't go back once the defect is undone, but in r²SCAN stays 0.11 eV over where it began.", "In DD-PBE0, the other charge is the stable one after that hop.", "In the second form at −1, in r²SCAN, the highest filled level lies over the conduction edge or within 0.3 eV of it, so in a larger cell the band may take its electrons."], "note_on_the_runs": "A run of rough relaxations has up to four, with the time of all and the steps of the longest.", "run_times": ["rough r²SCAN relaxations of a search, in our DFT code, 33 runs (154 to 155 atoms): 47 to 598 s each on 8 vCPUs (AMD EPYC).", "relaxations with a learned potential, and not DFT, 2 runs (155 atoms): 6 s each on one shared H100.", "r²SCAN relaxation and single point, in our DFT code, 5 runs (154 to 155 atoms): 118 to 367 s each on 8 vCPUs (AMD EPYC, Intel Xeon).", "single points in HSE06, DD-PBE0, HISS, with the search for lower states, in our DFT code, 3 runs (154 to 155 atoms): 35 to 47 s each on one H200.", "HSE06 relaxation and single point, in our DFT code, 3 runs (154 to 155 atoms): 19 to 20 s each on one H200.", "r²SCAN force constants by finite differences, in our DFT code, 3 runs (155 atoms): 197 to 483 s each on 8 vCPUs (AMD EPYC, Intel Xeon).", "the molecule H₂ in each method, in our DFT code (2 atoms): 46 s on one H200.", "rough r²SCAN relaxations of a search, in our DFT code, 26 runs (154 to 155 atoms): 128 to 2,186 s each on 4 vCPUs (AMD EPYC, Intel Xeon).", "single points in HSE06, DD-PBE0, HISS, with the search for lower states, in our DFT code (155 atoms): 102 s on one H100.", "HSE06 relaxation and single point, in our DFT code (155 atoms): 27 s on one H100.", "r²SCAN relaxation and single point, in our DFT code (154 atoms): 11 s on one H200.", "single points in r²SCAN, HSE06, DD-PBE0, HISS, with the search for lower states, in our DFT code (154 atoms): 92 s on one H200.", "single points in HSE06, with the search for lower states, in our DFT code (154 atoms): 34 s on one H200."]}